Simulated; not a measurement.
{"formula": "Ba3ThSe7", "space_group": "Imm2", "property": "effective masses", "method": {"name": "r²SCAN+rVV10 without spin–orbit coupling or phonons, as the bare bands' conductivity masses, averaged over each edge's carriers at 300 K", "program": "The DFT code and BoltzTraP2 26.3.1", "known_error": "We have no test on the bands of thorium, whose masses depend strongly on the functional."}, "notes": ["A carrier's mass is the harmonic mean over directions.", "The distance to the next band is the least at one k-point, among the states within 0.1 eV of the edge.", "Values are capped at 50 mₑ. A heavier mass is only rough, and the interpolation's noise can make it far too light.", "In reality an actinide's 5f bands are much changed by spin–orbit coupling and by correlation, which are left out, so the figures for any edge that is made of them are only a rough guide.", "Coordinates of k are in the reciprocal axes of the conventional cell.", "The remaining notes are on the crystal's structure and ground state.", "The gap in r²SCAN+rVV10 is typically 20 to 30% too narrow, by our tests."], "structure": {"cell": {"a": 5.825, "b": 12.484, "c": 9.534}, "sites": [["Ba", "2a", 0, 0, 0], ["Ba", "4d", 0, 0.2605, 0.2917], ["Th", "2b", 0, 0.5, 0.9072], ["Se", "2a", 0, 0, 0.3493], ["Se", "4c", 0.2955, 0, 0.699], ["Se", "4d", 0, 0.2664, 0.9479], ["Se", "4d", 0, 0.4046, 0.6113]], "relaxed_in": "r²SCAN+rVV10", "starting_structure": "a calculated one from the Materials Project"}, "values": {"electron_mass_mₑ": 0.4, "electron_masses_by_direction_mₑ": {"along a": 0.16, "along c": 0.96, "along b": "over 50"}, "electron_density_of_states_mass_mₑ": 1.6, "effective_density_of_conduction_states_at_300_K_per_cm3": 5.2e+19, "conduction_bottom_at": "zone-boundary point k = (0.5, 0.5, 0)", "distance_to_the_next_conduction_band_eV": 0.78, "hole_mass_mₑ": 1.6, "hole_masses_by_direction_mₑ": {"along b": 0.86, "along a": 1.5, "along c": 12}, "hole_density_of_states_mass_mₑ": 2.9, "effective_density_of_valence_states_at_300_K_per_cm3": 1.3e+20, "valence_top_at": "near k = (0.51, 0, 0)", "distance_to_the_next_valence_band_eV": 0.08}, "ground_state": {"method": "r²SCAN+rVV10", "program": "dft", "energy_above_hull_meV_per_atom": 0, "magnetic_order": "none"}, "notes_on_the_results": {"notes": ["Electrons, whose edge lies at the zone-boundary point k = (0.5, 0.5, 0): 0.16 mₑ along a, 0.96 along c and 77 along b, with a harmonic mean of 0.40. Their density-of-states mass, with all bands and valleys, is 1.62 mₑ. At the edge's own wavevector, the next band lies 0.88 eV higher. Among the states within 0.1 eV of the edge, that vertical distance falls to about 0.78 eV."]}, "run_times": {"this_property": ["r²SCAN+rVV10 single point with band energies, 6 runs (11 atoms, 32 k-points): from 11 s (bands at 38 k-points) to 67 s (bands at 320 k-points) on 16 vCPUs (AMD EPYC), summing to 3.5 min.", "r²SCAN+rVV10 single point with band energies (11 atoms, 32 k-points, bands at 1 k-point): 20 s on 4 vCPUs (AMD EPYC).", "BoltzTraP2, band interpolation and Boltzmann transport (11 atoms, 6 bands, 757 irreducible k-points): 20 s on 4 vCPUs (AMD EPYC).", "Together these used 59 vCPU-minutes."]}}